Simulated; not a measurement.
{"formula": "Sr3CoON2", "space_group": "P4/mmm", "property": "dielectric response", "method": {"name": "r²SCAN finite displacements for the vibrations and the Born charges, by forces and Berry phases, and HSE06 perturbation theory for the electronic permittivity, at 0 K, in its magnetic order and averaged over that order's domains", "program": "dft", "known_error": "In our tests of this method on magnetic insulators in which HSE06 gave a value, most of them with a U, the electronic permittivity was typically 5% from the measured one (12 crystals, whose mean errors reached 10%), and the static one typically 7% (15, many measured at room temperature, whose mean errors reached 21%)."}, "notes": ["The indices and the reflectance, at normal incidence, hold well below the gap and above the vibrations, and the polarisability is by Clausius and Mossotti's relation. A single permittivity is a mean over directions, and the single index and the reflectance follow from the mean electronic permittivity. The principal indices are listed lowest first, and the birefringence is their spread.", "Tensors have x along a and y in the plane of a and b, and a Born tensor is that of the atom at its site's listed position, with a row for each direction of the field. An element's sites are numbered in the structure's order.", "The listed frequencies are harmonic, at Γ and transverse, with each degenerate set given once. Stability away from Γ wasn't calculated.", "The remaining notes are on the crystal's structure and ground state.", "r²SCAN can choose the wrong magnetic order, or give one to a crystal that really has none."], "caution": "Some of these results are doubtful; see the notes after them.", "values": {"static_permittivity": 16.9, "electronic_permittivity": 4.99, "ionic_permittivity": 11.9, "refractive_index": 2.23, "principal_refractive_indices": [2.209, 2.209, 2.281], "birefringence": 0.072, "reflectance_below_the_gap": 0.146, "electronic_polarisability_Å3_per_formula_unit": 17.3, "static_permittivity_tensor": [[17.8, 0, 0], [0, 17.8, 0], [0, 0, 15.1]], "electronic_permittivity_tensor": [[4.88, 0, 0], [0, 4.88, 0], [0, 0, 5.2]], "born_charges_e": [{"site": "Sr1", "mean": 2.87, "tensor": [[2.39, 0, 0], [0, 2.39, 0], [0, 0, 3.84]]}, {"site": "Sr2", "mean": 2.41, "tensor": [[2.6, 0, 0], [0, 2.6, 0], [0, 0, 2.02]]}, {"site": "Co", "mean": 0.02, "tensor": [[-0.97, 0, 0], [0, -0.97, 0], [0, 0, 2.01]]}, {"site": "O", "mean": -2.7, "tensor": [[-2.27, 0, 0], [0, -2.27, 0], [0, 0, -3.56]]}, {"site": "N", "mean": -2.5, "tensor": [[-2.17, 0, 0], [0, -2.17, 0], [0, 0, -3.17]]}], "infrared_active_frequencies_cm-1": [99, 160, 167, 177, 186, 281, 344, 737], "permittivity_that_each_adds": [1.6, 1.36, 0.02, 5.25, 0.52, 1.73, 1.17, 0.25], "other_optical_frequencies_cm-1": [94, 171, 249, 742], "highest_polar_longitudinal_frequency_cm-1": 802}, "structure": {"cell": {"a": 3.778, "c": 8.894}, "sites": [["Sr", "1a", 0, 0, 0], ["Sr", "2h", 0.5, 0.5, 0.2824], ["Co", "1b", 0, 0, 0.5], ["O", "1c", 0.5, 0.5, 0], ["N", "2g", 0, 0, 0.3006]], "relaxed_in": "r²SCAN", "starting_structure": "a calculated one, made by putting other elements into a structure from the Materials Project or the Crystallography Open Database and relaxing it with the learned potential PET-OMat"}, "ground_state": {"method": "r²SCAN", "program": "dft", "energy_above_hull_meV_per_atom": 8, "magnetic_order": "antiferromagnetic"}, "notes_on_the_results": {"notes": ["Those differ slightly, which adds to the error of any difference between the runs, and can by itself fail a check.", "Perturbation theory here doesn't take r²SCAN with spin, so the electronic permittivity is HSE06's, on the same structure. The field's k-mesh was a little too coarse. So HSE06's response is corrected by half of the change that PBEsol+U shows from that mesh to a converged one, since HSE06's electronic permittivity changed by about that share in our tests. Uncorrected, the mean electronic permittivity is 4.92.", "Of the 11.9 that the ions add to the mean permittivity, 5.25 comes from the vibration at 177 cm⁻¹ (kinetic energy 60% O, 24% Sr and 14% Co), 1.73 from that at 281 cm⁻¹ (87% N and 10% Co) and 1.60 from that at 99 cm⁻¹ (84% Sr and 14% Co). The polar vibrations' mean frequency, weighted by what each adds and taken over inverse squares, is 166 cm⁻¹.", "The lowest optical vibration's kinetic energy is 91% Sr, and the highest one's 100% N.", "Where the gap without exact exchange is narrow or closed, as it is here, HSE06's electronic permittivity can be far off.", "Whether it has a gap depends on its magnetic state, since it is a metal in at least one other that was tried.", "The structure's symmetry forbids piezoelectricity.", "For comparison, the crystal was relaxed again and calculated wholly in PBEsol, with a U of 3.32 eV on Co. Its volume there is 2.5% smaller. Its gap on the k-mesh is then 1.23 eV. That gives a mean electronic permittivity of 6.37 and a static one of 19.4, with the lowest vibration at 92 cm⁻¹. That relaxation, and any run in PBEsol with phonons or Berry phases, count in this record's times, but not in its values.", "The remaining notes are on the crystal's structure and ground state.", "Without a U, the gap in r²SCAN of a compound with moments on an open d shell can be several times too narrow."]}, "run_times": {"this_property": ["r²SCAN finite-difference Γ-point phonons with their ground state (14 atoms, 80 k-points, spin-polarised): 8.6 min on 16 vCPUs (AMD EPYC).", "r²SCAN single point with Berry-phase polarisation, 13 runs (14 atoms, 250 k-points, spin-polarised): 13 s to 1.9 min each on 16 vCPUs, summing to 10 min.", "HSE06 single point (14 atoms, 32 k-points, spin-polarised): 27 s on 16 vCPUs (AMD EPYC).", "HSE06 DFPT permittivity and Born charges with their ground state (14 atoms, 32 k-points, spin-polarised): 31 min on 32 vCPUs (AMD EPYC).", "PBEsol+U single point, 8 runs (14 atoms, spin-polarised): from 5 s (24 k-points, light settings) to 18 s (150 k-points) on 4 vCPUs (AMD EPYC), summing to 78 s.", "PBEsol+U search for the lowest filling of the orbitals, 3 runs (14 atoms, 12 k-points, spin-polarised, light settings): 4 to 8 s each on 4 vCPUs (AMD EPYC), summing to 17 s.", "PBEsol+U single point with band energies, 4 runs (14 atoms, 150 k-points, spin-polarised): from 11 s (bands at 25 k-points) to 19 s (bands at 65 k-points) on 16 vCPUs (AMD EPYC), summing to 63 s.", "PBEsol+U DFPT permittivity and Born charges with their ground state (14 atoms, 32 k-points, spin-polarised): 81 s on 16 vCPUs (AMD EPYC).", "PBEsol+U DFPT permittivity and Born charges with their ground state (14 atoms, 80 k-points, further k-points of its own for the field's response, spin-polarised): 1.9 min on 16 vCPUs (AMD EPYC).", "PBEsol+U relaxation (14 atoms, 40 k-points, spin-polarised, 6 steps): 19 s on 4 vCPUs (AMD EPYC).", "PBEsol+U DFPT Γ-point phonons, permittivity and Born charges with their ground state (14 atoms, 112 k-points, 1,344-point k-mesh for the field's response in a reduced basis, spin-polarised): 11 min on 32 vCPUs (AMD EPYC).", "Together these used 29 vCPU-hours."]}}